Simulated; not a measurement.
{"conductor": "Al3Sc (L12)", "space_group": "Pm-3m (221)", "shape": "a free-standing (110) film with both faces ending in Al", "atoms_in_the_bare_cut's_repeat": "Al14Sc4", "cover_on_the_upper_face": "Cl", "nominal_thickness_nm_at_r²SCAN's_lattice": 1.3, "series": ["The (110) films of Al3Sc (L12) with both faces ending in Al, with Cl on the upper face", "Covers on the 1.30 nm (110) film of Al3Sc (L12) with both faces ending in Al"], "about": "The ballistic conductance counts the channels that are open along the current, with the atoms at rest. It's the most that this perfect periodic structure could pass, with ideal contacts, and isn't a resistivity: a real line conducts far less once it's longer than a mean free path, and roughness can scatter its surface's states most.", "method": "Plane-wave PAW DFT in VASP, in r²SCAN, PBEsol and RPBE, at 450 eV, with the datasets Al, Cl and Sc_sv, about 13 Å of vacuum and no dipole correction. The structure is r²SCAN's, and in PBEsol and RPBE it's scaled evenly to that method's own bulk volume, without being relaxed again. The self-consistent run, which gives the work function, has a Gaussian smearing of 0.06 eV, and k-points that span 60 Å or more. In its fixed potential we took the bands and their slopes at 88 k-points in r²SCAN. Our own script then continued each level linearly across its cell of that mesh, found the chemical potential at 300 K, and averaged the number of open channels over the electrons' energies. The bulk's values are calculated likewise, along the same direction. The nominal thickness is that of a layer that holds the conductor's atoms at the bulk's mean volume for an atom. The adsorption energy is over the bare film and half of a molecule of Cl2, at 0 K and with no zero-point energy, so a negative one binds. 1 fΩ m² is 10⁻¹⁵ Ω m², and one quantum is 77.5 µS.", "structure_found_by": "It's a flat cut through the crystal. It keeps r²SCAN's bulk lattice along its plane, in the shortest repeat. PBEsol relaxed all its atoms, both as cut and from a shaken start with no symmetry. The shaken one ended no lower, to within 7 meV, so r²SCAN then relaxed the other. Longer repeats and other packings weren't searched, so it needn't be the lowest form, and a real film might reconstruct or break up. One Cl atom in each repeat was then set on the upper face at 6 places in turn, and the whole film was shaken and relaxed in PBEsol. Those ended up to 0.60 eV apart, and r²SCAN relaxed the lowest, in any symmetry that it nearly had and that cost it no energy. Other coverages, other orders and starts beneath the face weren't tried. The cover has one atom in each repeat of the bare film, or 4.2 per nm². It's perfectly ordered, so it changes the bands but scatters nothing. Its atoms lie 4.1 Å apart, in rows that are 5.8 Å apart and run at 0° to [001] and 90° to [1-10]. r²SCAN's relaxation has 0.1 eV of smearing, and k-points that span 40 Å or more. With those it also tried a start with parallel moments and one with mixed signs. No moment of 0.1 μB stayed that lowers the cell by 3 meV, so the final runs start with no spin.", "tests": "Our sums gave free electrons' exact conductance within 1% in one, two and three dimensions, but they can miscount at a node or a small gap, usually upwards, unless the mesh there is very fine. Several metals' bulk conductances are within about 1% of those that a second code, our DFT code, gave by another method, and CoSi's and CuAl2's within 3%. A finer mesh moved most tested bulks' by at most about 1%. In seven films, of Cu, Ru, Mo, NiAl, MoP, CoSi and NbAs, a cutoff of 600 eV, 5 Å more vacuum, denser k-points or a finer mesh for the bands moved r²SCAN's conductance by at most 1.1%, its excess energy by 0.4% and its work function by 0.03 eV (0.7%). ", "lab_check": "The conductance hasn't been checked against measurements. The work functions missed our check, on 24 clean faces of ten elements, in films of 1.5 nm or more, against Derry, Kern and Worth's recommended values (as arXiv:1902.07811 quotes them). On average r²SCAN's were 0.28 eV (5.9%) off, PBEsol's 0.20 eV (4.2%) and RPBE's 0.41 eV (8.7%), mostly too low, where our mark was 5%. Their changes between faces were 38 to 43% off, against a mark of 35%, though about 89% had the right sign.", "results": {"r²SCAN": {"ballistic_conductance_along": {"[001]": {"in_quanta_of_2e2_over_h_per_nm_of_width": 9.1, "per_area_of_the_cross_section_per_fOhm_m2": 0.542, "the_bulk's_per_fOhm_m2": 0.581, "over_the_bulk's": 0.934, "over_the_bare_film's": 0.874, "quanta_with_the_chemical_potential_shifted_by_eV": {"-0.2": 9.36, "-0.1": 9.82, "+0.1": 8.74, "+0.2": 8.1}, "conductivity_over_the_bulk's_if_all_states_had_one_lifetime": 0.634}, "[1-10]": {"in_quanta_of_2e2_over_h_per_nm_of_width": 8.13, "per_area_of_the_cross_section_per_fOhm_m2": 0.484, "the_bulk's_per_fOhm_m2": 0.571, "over_the_bulk's": 0.848, "over_the_bare_film's": 1.12, "quanta_with_the_chemical_potential_shifted_by_eV": {"-0.2": 7.88, "-0.1": 8.19, "+0.1": 7.75, "+0.2": 6.97}, "conductivity_over_the_bulk's_if_all_states_had_one_lifetime": 0.508}}, "density_of_states_at_the_chemical_potential_per_eV_and_atom_of_the_conductor": 0.387, "the_bulk's_density_of_states": 0.291, "mean_of_the_two_faces'_work_functions_eV": 4.24, "adsorption_energy_eV_per_atom": -2.69}, "PBEsol": {"lengths_scaled_by": 0.9967, "ballistic_conductance_along": {"[001]": {"in_quanta_of_2e2_over_h_per_nm_of_width": 9.51, "per_area_of_the_cross_section_per_fOhm_m2": 0.569, "the_bulk's_per_fOhm_m2": 0.584, "over_the_bulk's": 0.973, "over_the_bare_film's": 0.91, "quanta_with_the_chemical_potential_shifted_by_eV": {"-0.2": 9.48, "-0.1": 10.0, "+0.1": 8.72, "+0.2": 8.57}, "conductivity_over_the_bulk's_if_all_states_had_one_lifetime": 0.668}, "[1-10]": {"in_quanta_of_2e2_over_h_per_nm_of_width": 8.14, "per_area_of_the_cross_section_per_fOhm_m2": 0.486, "the_bulk's_per_fOhm_m2": 0.576, "over_the_bulk's": 0.844, "over_the_bare_film's": 1.12, "quanta_with_the_chemical_potential_shifted_by_eV": {"-0.2": 8.0, "-0.1": 8.07, "+0.1": 7.61, "+0.2": 7.16}, "conductivity_over_the_bulk's_if_all_states_had_one_lifetime": 0.5}}, "density_of_states_at_the_chemical_potential_per_eV_and_atom_of_the_conductor": 0.429, "the_bulk's_density_of_states": 0.31, "mean_of_the_two_faces'_work_functions_eV": 4.22, "adsorption_energy_eV_per_atom": -2.57}, "RPBE": {"lengths_scaled_by": 1.0122, "ballistic_conductance_along": {"[001]": {"in_quanta_of_2e2_over_h_per_nm_of_width": 8.88, "per_area_of_the_cross_section_per_fOhm_m2": 0.523, "the_bulk's_per_fOhm_m2": 0.574, "over_the_bulk's": 0.911, "over_the_bare_film's": 0.86, "quanta_with_the_chemical_potential_shifted_by_eV": {"-0.2": 8.99, "-0.1": 9.69, "+0.1": 8.46, "+0.2": 8.23}, "conductivity_over_the_bulk's_if_all_states_had_one_lifetime": 0.61}, "[1-10]": {"in_quanta_of_2e2_over_h_per_nm_of_width": 8.13, "per_area_of_the_cross_section_per_fOhm_m2": 0.479, "the_bulk's_per_fOhm_m2": 0.562, "over_the_bulk's": 0.852, "over_the_bare_film's": 1.1, "quanta_with_the_chemical_potential_shifted_by_eV": {"-0.2": 7.92, "-0.1": 8.15, "+0.1": 7.93, "+0.2": 7.27}, "conductivity_over_the_bulk's_if_all_states_had_one_lifetime": 0.516}}, "density_of_states_at_the_chemical_potential_per_eV_and_atom_of_the_conductor": 0.435, "the_bulk's_density_of_states": 0.328, "mean_of_the_two_faces'_work_functions_eV": 4.16, "adsorption_energy_eV_per_atom": -2.33}}, "agreement_on_the_conductance_per_area": {"[001]": {"range_across_methods_as_percent_of_their_mean": 8, "it_is": "within 3% of the bulk's in at least one method"}, "[1-10]": {"range_across_methods_as_percent_of_their_mean": 2, "it_is": "below the bulk's in every method"}}, "inside_the_film": {"about": "In r²SCAN. The shares of the conductance along [001] weigh each state by its projections on the atoms' spheres, which favour d orbitals.", "layers": 9, "spacings_of_the_top_layers_in_the_bulk_and_here_A": [[1.445, 1.37], [1.445, 1.508], [1.445, 1.436]], "the_cover": {"atoms_per_nm2": 4.2, "height_over_the_conductor's_highest_atom_A": 1.87, "bonds_within_1.25_times_its_shortest_A": {"Al": [2.37, 2.37]}, "percent_of_the_conductance": 1.5}, "percent_of_the_conductance_by_layer_from_the_top": [["Al2", 5.0], ["AlSc", 19.3], ["Al2", 3.8], ["AlSc", 13.9], ["Al2", 4.8], ["AlSc", 18.1], ["Al2", 4.6], ["AlSc", 21.5], ["Al2", 7.4]]}, "structure_in_r²SCAN": {"repeat_A": [[4.0866, 0.0, 0.0], [0.0, 5.7793, 0.0]], "currents'_directions": {"[001]": [1.0, 0.0, 0.0], "[1-10]": [0.0, 1.0, 0.0]}, "atoms_A": [["Al", 1.933, 1.395, 7.528], ["Al", 1.933, -1.385, 7.528], ["Al", 3.976, 0.005, 8.698], ["Sc", 3.976, 2.895, 8.935], ["Al", 1.933, -1.424, 10.336], ["Al", 1.933, 1.434, 10.336], ["Al", 3.976, 2.895, 11.793], ["Sc", 3.976, 0.005, 11.783], ["Al", 1.933, 1.439, 13.255], ["Al", 1.933, -1.429, 13.255], ["Al", 3.976, 0.005, 14.69], ["Sc", 3.976, 2.895, 14.728], ["Al", 1.933, -1.442, 16.145], ["Al", 1.933, 1.452, 16.145], ["Al", 3.976, 2.895, 17.748], ["Sc", 3.976, 0.005, 17.558], ["Al", 1.933, 1.444, 19.023], ["Al", 1.933, -1.434, 19.023], ["Cl", 1.933, 2.895, 20.892]]}, "run_times": ["r²SCAN relaxation of a bulk crystal, in VASP, 3 runs (1 to 4 atoms): 12 to 28 s each on 16 vCPUs (AMD EPYC).", "r²SCAN bands of a bulk crystal, in VASP (4 atoms): 249 s on 32 vCPUs (Intel Xeon).", "PBEsol relaxation of a bulk crystal, in VASP, 4 runs (1 to 4 atoms): 6 to 19 s each on 16 vCPUs (AMD EPYC).", "PBEsol bands of a bulk crystal, in VASP (4 atoms): 132 s on 32 vCPUs (AMD EPYC).", "RPBE relaxation of a bulk crystal, in VASP, 4 runs (1 to 4 atoms): 6 to 17 s each on 16 vCPUs (AMD EPYC).", "RPBE bands of a bulk crystal, in VASP (4 atoms): 50 s on 32 vCPUs (AMD EPYC).", "PBEsol relaxation of a film, in VASP, 9 runs (18 to 19 atoms): 92 to 2,378 s each on 16 vCPUs (AMD EPYC, Intel Xeon).", "r²SCAN relaxation of a film, in VASP, 2 runs (18 to 19 atoms): 942 to 1,173 s each on 16 vCPUs (AMD EPYC).", "r²SCAN single point of a film, in VASP, 5 runs (18 to 19 atoms): 573 to 994 s each on 16 vCPUs (AMD EPYC, Intel Xeon).", "r²SCAN bands of a film, in VASP, 2 runs (18 to 19 atoms): 1,335 to 1,563 s each on 16 vCPUs (AMD EPYC, Intel Xeon).", "r²SCAN single point of a bulk crystal, in VASP, 2 runs (1 to 4 atoms): 20 to 176 s each on 16 vCPUs (AMD EPYC, Intel Xeon).", "PBEsol bands of a film, in VASP, 2 runs (18 to 19 atoms): 759 to 961 s each on 16 vCPUs (Intel Xeon).", "PBEsol single point of a bulk crystal, in VASP, 2 runs (1 to 4 atoms): 5 to 38 s each on 16 vCPUs (AMD EPYC, Intel Xeon).", "RPBE bands of a film, in VASP (18 atoms): 923 s on 16 vCPUs (AMD EPYC).", "RPBE single point of a bulk crystal, in VASP, 2 runs (1 to 4 atoms): 37 to 131 s each on 16 vCPUs (AMD EPYC).", "PBEsol relaxation of a film, in VASP, which ended unfinished, 4 runs (19 atoms): 1,753 to 3,205 s each on 16 vCPUs (AMD EPYC, Intel Xeon).", "r²SCAN relaxation of a molecule, in VASP, 2 runs (2 atoms): 20 to 36 s each on 16 vCPUs (Intel Xeon).", "r²SCAN single point of a molecule, in VASP (2 atoms): 18 s on 16 vCPUs (AMD EPYC).", "PBEsol single point of a film, in VASP (18 atoms): 359 s on 16 vCPUs (AMD EPYC).", "PBEsol relaxation of a molecule, in VASP, 2 runs (2 atoms): 10 to 11 s each on 16 vCPUs (Intel Xeon).", "PBEsol single point of a molecule, in VASP (2 atoms): 6 s on 16 vCPUs (Intel Xeon).", "RPBE bands of a film, in VASP (19 atoms): 644 s on 32 vCPUs (AMD EPYC).", "RPBE single point of a film, in VASP (18 atoms): 352 s on 16 vCPUs (AMD EPYC).", "RPBE relaxation of a molecule, in VASP, 2 runs (2 atoms): 8 to 14 s each on 16 vCPUs (AMD EPYC).", "RPBE single point of a molecule, in VASP (2 atoms): 9 s on 16 vCPUs (AMD EPYC)."]}